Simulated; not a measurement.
{"formula": "In4SnBi", "space_group": "Pmmn", "property": "optical response and colour of a metal", "method": {"name": "r²SCAN", "program": "dft", "known_error": "In our tests on 21 metals, its reflectance near 633 nm missed the measured one by 4 percentage points in the median, but by 19 to 28 in copper, TiN and AuAl₂, and in an earlier test by 38 in VN."}, "notes": ["The spectrum is that of independent particles, without local fields or spin–orbit coupling. The free electrons' damping isn't calculated, but taken as 0.1 eV. The transitions between bands are smeared by 0.1 eV, and their lifetimes, which would smooth peaks and dips, are left out.", "A reflectance is a flat surface's at normal incidence, and the colour is that of its mirror reflection in daylight. They and ε are means over polarisations. The film is free-standing and has that mean ε, and the sunlight is AM1.5G. The sphere is far smaller than the wavelength, and a value for a range is a mean over photon energy.", "The lowest plasmon is taken as the first energy at which ε₁ rises through zero with an ε₂ under 2, or under 5 if that zero is sharp. The strongest peak of energy loss can lie far higher. Over 8 eV ε₁ often grazes zero, so the plasmon can be many eV wide, and another zero could have counted. Its energy hasn't been tested against measurement.", "The remaining notes are on the crystal's structure and ground state.", "r²SCAN puts grey tin, the reference for Sn, about 0.1 eV per atom too far below white tin, the metal (against the real difference in Mehl et al., arXiv:2010.07168). So a metal's formation energy can be about 0.1 eV too high for each Sn atom, as our fit to measured intermetallics also finds, with a wide scatter. That changes its energy above the hull only where elemental Sn is a competing phase."], "values": {"unscreened_plasma_energy_of_free_electrons_eV": 6.41, "least_unscreened_plasma_energy_over_polarisations_eV": 6.12, "polarisation_of_plasmon_and_onset": "none, as they are those of the mean ε", "lowest_plasmon_eV": 11.69, "interband_onset_eV": null, "reflectance_percent": {"450 nm": 83, "550 nm": 82, "633 nm": 84, "650 nm": 84}, "permittivity_at_633_nm": {"ε1": -35, "ε2": 23}, "interband_ε2": {"0.5 eV": 171, "0.75 eV": 115, "1 eV": 89, "1.25 eV": 59, "1.5 eV": 44, "2 eV": 21, "3 eV": 8.3, "5 eV": 1.9}, "plasmonic_quality_−ε1/ε2_at_633_nm": 1.5, "colour_CIELAB": {"L*": 93, "a*": 1, "b*": 0, "C*": 1}, "sunlight_absorbed_by_an_opaque_piece_percent": 16, "daylight_through_a_10_nm_film_percent": 13, "width_of_hyperbolic_range_eV": 0.0, "absorption_of_a_small_sphere_in_water_um2_per_um3": {"400 to 700 nm": 5.9, "700 to 1350 nm": 1.5}, "mean_interband_ε2_from_800_to_2500_nm": 90}, "structure": {"origin_choice": 2, "cell": {"a": 5.488, "b": 6.502, "c": 9.376}, "sites": [["In", "2a", 0.25, 0.25, 0.0766], ["In", "2a", 0.25, 0.25, 0.4101], ["In", "4e", 0.25, 0.5004, 0.758], ["Sn", "2b", 0.25, 0.75, 0.0827], ["Bi", "2b", 0.25, 0.75, 0.416]], "relaxed_in": "r²SCAN", "starting_structure": "a calculated one from the Alexandria database"}, "ground_state": {"method": "r²SCAN", "program": "dft", "energy_above_hull_meV_per_atom": 98, "magnetic_order": "none"}, "notes_on_the_results": {"notes": ["The free electrons' plasma energy is 6.41 eV (6.7 along a, 6.4 along b and 6.1 along c). With the transitions between bands, the lowest plasmon lies at 11.69 eV, where the mean ε₁ rises through zero and ε₂, with the free electrons' part, is 0.25.", "The mean ε₂ of the transitions between bands is already over 1 at 0.3 eV, the lowest energy that is looked at, so no onset is given. A clear window, in which it stays under 1 just above the plasmon, is looked for only where the plasmon lies under 5 eV.", "At 633 nm, depending on the polarisation, it reflects 82% along a, 85% along b and 85% along c, a contrast of 3 points.", "The absorption of a small sphere of it in water has no strong, clear peak between 0.5 and 5 eV, but rises to 102 μm² per μm³ by 5 eV. The sphere's plasmon needs ε₁ near −3.5 and a small ε₂."]}, "run_times": {"this_property": ["r²SCAN single point with independent-particle optics (12 atoms, 180 k-points, 90-point k-mesh for the optics, 176 bands, k·p interpolation between the k-points): 3.1 min on 4 vCPUs (AMD EPYC)."]}}